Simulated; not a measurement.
{"formula": "NH6AsO4", "space_group": "I-42d", "property": "the elastic constants, and the bulk, shear and Young's moduli", "method": {"name": "small strains, starting from the crystal as relaxed in SCAN", "program": "VASP 6.6.1", "run_in": "SCAN", "as_run": ["VASP strained the relaxed crystal, in SCAN."], "in_general": "The cell is strained slightly along each independent direction, its atoms are relaxed, and the elastic constants are read from the stresses, in the ground state's own method and magnetic order. The moduli are Hill's means for a dense polycrystal at 0 K. They say how a perfect crystal gives at first, and nothing of when it yields or breaks. Our DFT code, VASP or ABINIT gives the forces and stresses, and our own scripts fit the constants to them. Outside our DFT code they also relax the atoms, and they correct VASP's stress for its cutoff.", "caveats": ["In the real crystal, the H of each of the shortest hydrogen bonds lies in one of two places at random. Here it lies midway between them."]}, "notes": ["VASP strained the relaxed crystal, in SCAN."], "caution": "Some of these results are doubtful; see the notes after them.", "structure": {"cell": {"a": 7.571, "c": 7.735}, "sites": [["N", "4a", 0, 0, 0], ["H", "8d", 0.3446, 0.25, 0.125], ["H", "16e", 0.0193, 0.6107, 0.3251], ["As", "4b", 0, 0, 0.5], ["O", "16e", 0.0913, 0.6609, 0.8726]], "relaxed_in": "SCAN", "starting_structure": "a calculated one from the Materials Project"}, "values": {"bulk_modulus_in_GPa": null, "shear_modulus_in_GPa": null, "Young's_modulus_in_GPa": null}, "notes_on_the_results": {"notes": ["Stiffness: a strain of about 1% moves atoms by up to 0.23 Å, and that cell ends about 9 meV per atom below the relaxed crystal. So the crystal is unstable, or only a small barrier keeps it from a lower structure, and there are no reliable elastic constants. Atoms of the site H1 move furthest, one of them roughly along b, under the strain ε₃ = +1%, ε₆ = −1.5% (x along a and y in the plane of a and b).", "A linear fit to the stresses all the same gives, in GPa, C₁₁ = 88.0, C₁₂ = 22.6, C₁₃ = 24.2, C₃₃ = 28.2, C₄₄ = 10.0, C₆₆ = −6.8 (atoms relaxed under strains of about 1%, x along a and y in the plane of a and b). By those the crystal would be mechanically unstable. These numbers may be far off, and don't count as results.", "That fit includes the lower structure's stress, so its numbers aren't this crystal's."]}, "run_times": {"this_calculation": ["The learned potential PET-OMat, finite-difference Hessian to precondition DFT's relaxation, 4 runs (24 atoms): 8 to 10 s each on 4 vCPUs (AMD EPYC), summing to 37 s.", "VASP, SCAN relaxation in a fixed cell for the elastic constants, 4 runs (24 atoms, 5×5×5 k-mesh): from 24 min (11 steps) to 63 min (16 steps) on 16 vCPUs (AMD EPYC), summing to 2.9 h.", "Together these used 46 vCPU-hours."]}}